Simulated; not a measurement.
{"formula": "Pd5GaAs", "space_group": "P4/mmm", "property": "surface energy and work function", "of": {"face": "(1 0 0)", "termination": "half a plane of Pd2Ga, with Pd3As at 1.98 Å beneath it as cut"}, "method": {"name": "r²SCAN on a slab", "program": "dft", "known_error": "In our r²SCAN tests, work functions were 0.2 eV too low on average and up to 0.7 (37 faces of 16 crystals), and five elements' mean surface energies within 21% of measurement; compounds' are untested."}, "notes": ["The surface stress is rough: in our test on one face of a metal, it went from 0.8 to 1.9 N/m with the mesh and the thickness.", "The cut leaves half of one plane on each side, and a face that ends in a whole plane can have very different values.", "The cut breaks 25.7 Pd–Pd (2.76 to 3.05 Å), 14.7 Pd–Ga (2.76 to 2.80 Å) and 7.3 Pd–As (2.50 Å) bonds per nm², for the two new faces together.", "The slab is bare and stoichiometric. A learned potential (PET-OMat) chose its cut and starting positions, from which r²SCAN relaxed it. A reconstruction may have been missed, and no other thickness was tried."], "structure": {"cell": {"a": 3.957, "c": 6.889}, "sites": [["Pd", "1a", 0, 0, 0], ["Pd", "4i", 0, 0.5, 0.2786], ["Ga", "1c", 0.5, 0.5, 0], ["As", "1b", 0, 0, 0.5]], "relaxed_in": "r²SCAN", "starting_structure": "a calculated one from the Materials Project", "slab": {"atoms": 56, "thickness_A": 15.8, "surface_cell": {"a": 3.96, "b": 13.78, "gamma": 90.0}}}, "values": {"surface_energy_J_per_m2": 1.33, "work_function_eV": 4.57, "tensile_surface_stress_averaged_over_directions_N_per_m": 0.8, "outer_atoms_move_out_from_slab_middle_A": {"Pd": -0.12, "Ga": -0.28}}, "ground_state": {"method": "r²SCAN", "program": "dft", "energy_above_hull_meV_per_atom": 0, "magnetic_order": "none"}, "notes_on_the_results": {"notes": ["Another cut of this face gives 1.34 J/m², as the mean of its two sides."]}, "run_times": {"this_property": ["The learned potential PET-OMat, first guess at the structure, which DFT may not use (7 atoms): 8 s on 4 vCPUs (Intel Xeon).", "The learned potential PET-OMat, screening and relaxations of candidate slabs, 3 runs (at most 112 atoms): from 45 s (1 face) to 3.3 min (13 faces) on 16 vCPUs, summing to 5.1 min.", "r²SCAN relaxation in a fixed cell, 5 runs (cell with vacuum, 4 steps): from 17 s (14 atoms, 100 k-points) to 1.7 min (56 atoms, 30 k-points) on 16 vCPUs (AMD EPYC), summing to 4.0 min.", "r²SCAN single point, 6 runs: from 17 s (14 atoms, 10×10×10 k-mesh) to 1.8 min (56 atoms, 56 k-points, cell with vacuum) on 16 vCPUs (AMD EPYC), summing to 5.3 min.", "r²SCAN single point, 4 runs: from 44 s (7 atoms, 1,960 k-points) to 70 s (14 atoms, 196 k-points, cell with vacuum) on 4 vCPUs (AMD EPYC), summing to 3.8 min.", "Together these used 4.1 vCPU-hours.", "These runs were for 5 cuts of its faces together."]}}